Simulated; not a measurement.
{"material": "TaSi₂ on ZnO(0001)", "family": "contacts to zinc oxide and gallium oxide", "design": {"semiconductor": "ZnO", "face": "(0001)", "contact": "TaSi2"}, "name": "TaSi₂ on ZnO(0001)", "semiconductor": "ZnO", "semiconductor_face": "(0001)", "contact": "TaSi2", "contact_structure": "CrSi₂ type", "contact_space_group": "P6_222", "spin": "none, so any magnetic order is left out", "terminating_element": null, "segregated_element": null, "method": "Periodic cells of alternating semiconductor and contact, each with two interfaces and its own orientation of the contact, which takes the strain. The learned potential PET-MAD chose each cell's endings and arrangement. Our DFT code then relaxed all but the semiconductor's middle in r²SCAN (PAW, 480 eV). A barrier joins r²SCAN's Fermi level to the bulk's HSE06 band edges through the electrostatic potential in that middle, with spin–orbit coupling in the valence edge. It is the named face's, and the interface energy is the mean of that face's and the opposite one's. The interface energy is against the bulk semiconductor and the strained contact, whose strain energy is the learned potential's, at the chemical potentials given, which are in the middle of any range that is left free, and against the pure element for any added atoms. That with no reservoir has each cell at the potentials that favour it least, of those that the two crystals allow. A relaxation has settled once its forces are under 0.12 eV/Å and the next step promises under 0.03 eV, or once they are under 0.35 eV/Å and two steps have gained under 0.03 eV.", "check_against_measurements": {"summary": "This method failed its comparison with measurements on such contacts. Against published electron barriers of 28 contacts on ZnO and β-Ga₂O₃, it was 0.57 eV off (root mean square), and 0.28 eV too low on average. The difference between two contacts was 0.75 eV off, which is worse than the 0.25 eV of predicting none, as it makes barriers vary with the metal far more than measured ones do. Compounds and interface energies are unchecked. That comparison came before the search was made to favour stoichiometric faces, and a rerun of most of its cases was still worse than predicting none. The calculated gaps of ZnO and β-Ga₂O₃ are only 2.50 and 4.19 eV, against a measured 3.35 (as quoted in Allen's thesis, University of Canterbury, 2008) and 4.88 (as quoted by Mock et al., Physical Review B 96, 245205, 2017), so hole barriers are probably too low. So these values are this method's, and aren't known to be a real contact's.", "properties": {}}, "notes": ["on this polar face the barrier is rough, as the potential's slope in the semiconductor's middle is followed in a straight line to the face", "every interface is clean and at 0 K; the search lets the outer 3 to 4 Å of each crystal mix, which for a reactive metal can take up most or all of the contact, as that may be only 11 Å thick", "the search is short and can miss the lowest arrangement, and the barriers have no image lowering or band bending", "the k-mesh is shifted to leave out the zone's centre, so states at a band's very edge aren't sampled; a negative barrier means that the Fermi level lies in the band, and its size is rough", "VASP supplied the band edges' small steps from the k-mesh to the true extrema, and the spin–orbit shift", "in choosing the cells, any more or less O than a stoichiometric face has was priced at whichever end of the semiconductor's range of chemical potentials favours it least", "the search could add or remove outer atoms, so the element that meets the contact needn't be the one that usually ends this face"], "caution": "Some of these results are doubtful; see the notes after them.", "electron_barrier_eV": -0.52, "hole_barrier_eV": 3.02, "hse06_band_gap_eV": 2.5, "interface_energy_J_per_m2": -0.57, "interface_energy_with_no_reservoir_J_per_m2": 1.41, "values_are": "means over the cells", "cells_without_a_result": 0, "barrier_standard_error_eV": 0.27, "barrier_standard_error_is": "from the 0.27 eV by which such a contact's cells usually scatter", "chemical_potentials_against_the_elements_eV": {"Zn": -1.64, "O": -1.64, "Ta": -0.69, "Si": -0.35}, "cells": [{"contact_face": "(0001)", "contact_strains_percent": [3.5, 3.5], "area_angstrom2": 63.6, "formula": "O64Si47Ta25Zn55", "electron_barrier_eV": -0.52, "hole_barrier_eV": 3.02, "interface_energy_J_per_m2": -0.57, "rough_electron_barrier_at_the_opposite_face_eV": 0.05, "k_mesh": [4, 4, 1], "largest_force_eV_per_angstrom": 0.113, "relaxation_settled": true, "thickest_mixed_layer_angstrom": 0.1, "contact_atoms": 72, "contact_atoms_over_3.6_angstrom_from_the_semiconductors": 49, "structure_from_the_learned_potential": {"lattice_angstrom": [[-1.619, -8.415, 0.0], [6.478, -5.61, 0.0], [1.556, -1.585, 39.15]], "species": ["Si", "Si", "Si", "Si", "Si", "Si", "Ta", "Ta", "Ta", "Ta", "Si", "Ta", "Ta", "Si", "Si", "Si", "Si", "Si", "O", "O", "O", "O", "O", "O", "Ta", "Zn", "O", "Zn", "Zn", "Zn", "Zn", "Zn", "O", "O", "O", "O", "O", "O", "O", "Zn", "Zn", "Zn", "Zn", "Zn", "Zn", "Zn", "O", "O", "O", "O", "O", "O", "O", "Zn", "Zn", "Zn", "Zn", "Zn", "Zn", "Zn", "O", "O", "O", "O", "O", "O", "O", "Zn", "Zn", "Zn", "Zn", "Zn", "Zn", "Zn", "O", "O", "O", "O", "O", "O", "O", "Zn", "Zn", "Zn", "Zn", "Zn", "Zn", "Zn", "O", "O", "O", "O", "O", "O", "O", "Zn", "Zn", "Zn", "Zn", "Zn", "Zn", "Zn", "O", "O", "O", "O", "O", "O", "O", "Zn", "Zn", "Zn", "Zn", "Zn", "Zn", "Zn", "O", "O", "Zn", "O", "O", "O", "O", "Zn", "O", "Zn", "Zn", "Zn", "Zn", "Zn", "O", "O", "O", "O", "O", "O", "O", "O", "Si", "Si", "Ta", "Ta", "Si", "Si", "Si", "Ta", "Ta", "Ta", "Si", "Si", "Si", "Ta", "Si", "Si", "Si", "Si", "Si", "Si", "Ta", "Ta", "Ta", "Si", "Si", "Si", "Si", "Si", "Si", "Ta", "Ta", "Ta", "Si", "Si", "Si", "Ta", "Ta", "Ta", "Si", "Si", "Si", "Si", "Si", "Si", "Si", "Si", "Si", "Ta", "Ta", "Ta", "Si", "Si", "Si"], "cartesian_positions_angstrom": [[2.961, -4.598, -15.062], [5.385, -6.428, -15.045], [2.082, -10.214, -15.036], [4.647, -9.244, -15.033], [-0.211, -8.326, -15.023], [0.463, -5.502, -14.991], [2.511, -7.363, -14.99], [4.223, -12.075, -14.918], [0.925, -2.714, -14.856], [1.099, -9.186, -12.966], [3.803, -8.214, -12.979], [4.145, -5.508, -12.951], [-0.867, -4.646, -12.931], [2.91, -11.172, -12.917], [1.323, -6.338, -12.736], [2.028, -3.83, -12.685], [-0.203, -1.593, -12.651], [-0.998, -7.558, -12.599], [1.93, -3.657, -11.006], [4.162, -5.291, -11.031], [1.32, -9.375, -10.918], [-0.081, -1.81, -10.912], [-0.995, -7.461, -10.893], [5.249, -10.147, -10.841], [3.277, -9.5, -10.774], [1.788, -6.537, -10.333], [3.386, -7.734, -10.18], [3.658, -3.551, -10.08], [0.292, -3.599, -10.035], [-0.328, -9.046, -9.984], [4.431, -11.824, -9.92], [4.922, -6.597, -9.896], [1.603, -6.519, -8.363], [3.243, -9.46, -8.326], [0.021, -3.703, -8.15], [-0.023, -9.307, -8.124], [3.194, -3.765, -8.143], [4.876, -12.129, -8.047], [4.898, -6.543, -7.997], [1.702, -8.41, -7.641], [0.05, -5.603, -7.531], [4.784, -8.492, -7.532], [3.194, -5.625, -7.518], [1.641, -2.77, -7.471], [3.185, -11.221, -7.454], [4.87, -13.973, -7.376], [3.223, -11.218, -5.51], [1.636, -8.404, -5.647], [0.02, -5.601, -5.567], [4.844, -8.436, -5.566], [3.225, -5.626, -5.558], [1.623, -2.793, -5.524], [0.009, 0.009, -5.449], [3.228, -3.765, -4.888], [0.04, -9.334, -4.895], [4.87, -12.122, -4.889], [3.219, -9.34, -4.893], [1.614, -6.564, -4.898], [-0.004, -3.733, -4.9], [4.848, -6.566, -4.902], [3.239, -3.74, -2.929], [0.0, -9.35, -2.929], [4.858, -12.154, -2.929], [3.239, -9.35, -2.929], [1.619, -6.545, -2.929], [0.0, -3.74, -2.929], [4.858, -6.545, -2.929], [3.239, -11.219, -2.296], [1.619, -8.415, -2.296], [0.0, -5.61, -2.296], [4.858, -8.415, -2.296], [3.239, -5.61, -2.296], [1.619, -2.805, -2.296], [0.0, 0.0, -2.296], [3.239, -11.219, -0.316], [1.619, -8.415, -0.316], [0.0, -5.61, -0.316], [4.858, -8.415, -0.316], [3.239, -5.61, -0.316], [1.619, -2.805, -0.316], [0.0, 0.0, -0.316], [3.239, -3.74, 0.316], [0.0, -9.35, 0.316], [4.858, -12.154, 0.316], [3.239, -9.35, 0.316], [1.619, -6.545, 0.316], [0.0, -3.74, 0.316], [4.858, -6.545, 0.316], [3.239, -3.74, 2.296], [0.0, -9.35, 2.296], [4.858, -12.154, 2.296], [3.239, -9.35, 2.296], [1.619, -6.545, 2.296], [0.0, -3.74, 2.296], [4.858, -6.545, 2.296], [3.239, -11.219, 2.929], [1.619, -8.415, 2.929], [0.0, -5.61, 2.929], [4.858, -8.415, 2.929], [3.239, -5.61, 2.929], [1.619, -2.805, 2.929], [0.0, 0.0, 2.929], [3.235, -11.232, 4.94], [1.63, -8.434, 4.923], [-0.011, -5.607, 4.918], [4.854, -8.442, 4.937], [3.242, -5.582, 4.912], [1.609, -2.802, 4.92], [0.022, 0.033, 4.932], [3.221, -3.717, 5.534], [0.003, -9.358, 5.516], [4.862, -12.125, 5.571], [3.23, -9.375, 5.547], [1.616, -6.549, 5.438], [0.016, -3.753, 5.542], [4.869, -6.546, 5.415], [1.678, -6.538, 7.411], [4.868, -6.544, 7.407], [3.272, -5.614, 7.912], [0.026, -3.766, 7.548], [-0.005, -9.36, 7.525], [3.174, -3.728, 7.558], [4.883, -12.082, 7.608], [0.116, -5.634, 8.219], [3.192, -9.412, 7.585], [1.584, -8.382, 8.086], [1.568, -2.772, 8.24], [4.853, -14.0, 7.985], [4.849, -8.437, 7.956], [3.187, -11.284, 8.21], [0.626, -7.196, 9.706], [4.954, -8.036, 9.896], [6.184, -5.785, 9.953], [2.793, -12.174, 10.126], [0.934, -4.591, 10.128], [2.233, -2.32, 10.208], [3.247, -6.114, 10.333], [2.4, -8.68, 10.378], [5.055, -6.636, 10.802], [1.881, -7.064, 10.882], [2.658, -4.119, 11.136], [-0.64, -7.715, 11.34], [3.842, -11.615, 11.326], [-0.177, -4.969, 11.369], [1.282, -9.68, 11.318], [4.206, -9.102, 11.454], [5.654, -7.08, 13.336], [0.913, -6.266, 13.327], [1.362, -3.297, 13.287], [3.579, -5.254, 13.341], [0.198, -9.033, 13.403], [2.476, -10.787, 13.402], [4.588, -12.701, 13.423], [3.054, -7.957, 13.414], [5.21, -9.921, 13.552], [4.343, -7.51, 15.538], [-0.501, -6.59, 15.537], [2.674, -2.846, 15.496], [0.104, -3.822, 15.559], [1.655, -8.503, 15.533], [4.89, -4.753, 15.552], [3.844, -10.414, 15.587], [0.59, -1.07, 15.553], [2.271, -5.726, 15.502], [1.351, -9.925, 17.685], [4.578, -6.183, 17.706], [-0.269, -5.253, 17.693], [4.118, -8.957, 17.694], [-0.754, -8.034, 17.697], [2.492, -4.289, 17.67], [0.396, -2.397, 17.712], [2.012, -7.072, 17.684], [3.633, -11.761, 17.71], [2.487, -10.835, 19.849], [5.729, -7.096, 19.853], [0.869, -6.162, 19.848], [5.182, -9.964, 19.842], [0.326, -9.041, 19.839], [3.54, -5.293, 19.845], [3.037, -7.958, 19.836], [4.67, -12.647, 19.852], [1.441, -3.286, 19.847], [4.329, -7.53, 21.984], [-0.528, -6.621, 22.005], [2.714, -2.877, 22.031], [0.065, -3.831, 21.984], [1.687, -8.498, 21.98], [4.917, -4.759, 21.98], [3.896, -10.402, 21.986], [0.66, -1.043, 22.004], [2.264, -5.712, 22.028]]}, "structure_relaxed_in_r2scan": {"lattice_angstrom": [[-1.619, -8.415, 0.0], [6.478, -5.61, 0.0], [1.595, -1.586, 39.148]], "species": ["Si", "Si", "Si", "Si", "Si", "Si", "Ta", "Ta", "Ta", "Ta", "Si", "Ta", "Ta", "Si", "Si", "Si", "Si", "Si", "O", "O", "O", "O", "O", "O", "Ta", "Zn", "O", "Zn", "Zn", "Zn", "Zn", "Zn", "O", "O", "O", "O", "O", "O", "O", "Zn", "Zn", "Zn", "Zn", "Zn", "Zn", "Zn", "O", "O", "O", "O", "O", "O", "O", "Zn", "Zn", "Zn", "Zn", "Zn", "Zn", "Zn", "O", "O", "O", "O", "O", "O", "O", "Zn", "Zn", "Zn", "Zn", "Zn", "Zn", "Zn", "O", "O", "O", "O", "O", "O", "O", "Zn", "Zn", "Zn", "Zn", "Zn", "Zn", "Zn", "O", "O", "O", "O", "O", "O", "O", "Zn", "Zn", "Zn", "Zn", "Zn", "Zn", "Zn", "O", "O", "O", "O", "O", "O", "O", "Zn", "Zn", "Zn", "Zn", "Zn", "Zn", "Zn", "O", "O", "Zn", "O", "O", "O", "O", "Zn", "O", "Zn", "Zn", "Zn", "Zn", "Zn", "O", "O", "O", "O", "O", "O", "O", "O", "Si", "Si", "Ta", "Ta", "Si", "Si", "Si", "Ta", "Ta", "Ta", "Si", "Si", "Si", "Ta", "Si", "Si", "Si", "Si", "Si", "Si", "Ta", "Ta", "Ta", "Si", "Si", "Si", "Si", "Si", "Si", "Ta", "Ta", "Ta", "Si", "Si", "Si", "Ta", "Ta", "Ta", "Si", "Si", "Si", "Si", "Si", "Si", "Si", "Si", "Si", "Ta", "Ta", "Ta", "Si", "Si", "Si"], "cartesian_positions_angstrom": [[2.915, -4.646, -15.022], [5.341, -6.413, -15.005], [2.059, -10.215, -15.019], [4.598, -9.276, -15.038], [-0.244, -8.406, -14.988], [0.41, -5.468, -14.968], [2.454, -7.391, -15.006], [4.204, -12.083, -14.905], [0.87, -2.738, -14.821], [1.108, -9.189, -12.917], [3.779, -8.221, -12.998], [4.091, -5.532, -12.932], [-0.934, -4.652, -12.911], [2.868, -11.214, -12.894], [1.277, -6.345, -12.718], [2.03, -3.847, -12.674], [-0.287, -1.604, -12.62], [-0.999, -7.588, -12.593], [1.888, -3.667, -11.007], [4.12, -5.274, -10.966], [1.318, -9.339, -10.867], [-0.07, -1.821, -10.902], [-1.113, -7.513, -10.906], [5.279, -10.222, -10.806], [3.3, -9.526, -10.906], [1.957, -6.559, -10.381], [3.487, -7.798, -10.186], [3.631, -3.522, -10.109], [0.266, -3.609, -10.019], [-0.325, -9.019, -9.968], [4.418, -11.82, -9.901], [4.953, -6.579, -9.896], [1.626, -6.51, -8.402], [3.246, -9.45, -8.208], [0.034, -3.693, -8.13], [-0.028, -9.296, -8.107], [3.208, -3.758, -8.151], [4.875, -12.134, -8.039], [4.913, -6.531, -7.987], [1.711, -8.394, -7.659], [0.066, -5.604, -7.563], [4.787, -8.478, -7.533], [3.202, -5.619, -7.538], [1.659, -2.761, -7.476], [3.187, -11.217, -7.442], [4.874, -13.97, -7.36], [3.229, -11.224, -5.485], [1.633, -8.393, -5.636], [0.03, -5.598, -5.58], [4.856, -8.428, -5.545], [3.228, -5.622, -5.564], [1.632, -2.788, -5.519], [0.013, 0.014, -5.428], [3.232, -3.765, -4.894], [0.048, -9.329, -4.901], [4.883, -12.112, -4.895], [3.222, -9.334, -4.911], [1.619, -6.558, -4.907], [0.004, -3.732, -4.911], [4.849, -6.56, -4.908], [3.239, -3.74, -2.929], [0.0, -9.35, -2.929], [4.858, -12.154, -2.929], [3.239, -9.35, -2.929], [1.619, -6.545, -2.929], [0.0, -3.74, -2.929], [4.858, -6.545, -2.929], [3.239, -11.219, -2.296], [1.619, -8.415, -2.296], [0.0, -5.61, -2.296], [4.858, -8.415, -2.296], [3.239, -5.61, -2.296], [1.619, -2.805, -2.296], [0.0, 0.0, -2.296], [3.239, -11.219, -0.316], [1.619, -8.415, -0.316], [0.0, -5.61, -0.316], [4.858, -8.415, -0.316], [3.239, -5.61, -0.316], [1.619, -2.805, -0.316], [0.0, 0.0, -0.316], [3.239, -3.74, 0.316], [0.0, -9.35, 0.316], [4.858, -12.154, 0.316], [3.239, -9.35, 0.316], [1.619, -6.545, 0.316], [0.0, -3.74, 0.316], [4.858, -6.545, 0.316], [3.239, -3.74, 2.296], [0.0, -9.35, 2.296], [4.858, -12.154, 2.296], [3.239, -9.35, 2.296], [1.619, -6.545, 2.296], [0.0, -3.74, 2.296], [4.858, -6.545, 2.296], [3.239, -11.219, 2.929], [1.619, -8.415, 2.929], [0.0, -5.61, 2.929], [4.858, -8.415, 2.929], [3.239, -5.61, 2.929], [1.619, -2.805, 2.929], [0.0, 0.0, 2.929], [3.236, -11.223, 4.939], [1.632, -8.428, 4.916], [-0.005, -5.595, 4.907], [4.852, -8.435, 4.932], [3.243, -5.569, 4.901], [1.614, -2.789, 4.91], [0.028, 0.047, 4.93], [3.22, -3.706, 5.554], [0.008, -9.349, 5.536], [4.87, -12.105, 5.584], [3.228, -9.366, 5.571], [1.62, -6.54, 5.447], [0.024, -3.741, 5.55], [4.871, -6.533, 5.415], [1.686, -6.528, 7.409], [4.869, -6.524, 7.398], [3.277, -5.61, 7.938], [0.038, -3.737, 7.536], [-0.004, -9.347, 7.537], [3.169, -3.721, 7.569], [4.904, -12.05, 7.614], [0.146, -5.604, 8.253], [3.188, -9.395, 7.603], [1.58, -8.363, 8.127], [1.567, -2.752, 8.298], [4.855, -13.972, 7.979], [4.858, -8.421, 7.958], [3.193, -11.277, 8.232], [0.67, -7.212, 9.717], [4.998, -7.995, 9.876], [6.125, -5.715, 9.932], [2.784, -12.146, 10.118], [0.865, -4.584, 10.097], [2.168, -2.3, 10.253], [3.257, -6.156, 10.328], [2.415, -8.726, 10.402], [5.041, -6.603, 10.811], [1.882, -7.092, 10.916], [2.621, -4.161, 11.175], [-0.669, -7.82, 11.333], [3.814, -11.586, 11.331], [-0.204, -5.072, 11.331], [1.381, -9.778, 11.346], [4.284, -9.058, 11.415], [5.664, -7.077, 13.322], [0.918, -6.305, 13.28], [1.345, -3.289, 13.287], [3.563, -5.299, 13.33], [0.215, -9.076, 13.373], [2.473, -10.859, 13.405], [4.57, -12.69, 13.397], [3.076, -7.998, 13.39], [5.269, -9.957, 13.499], [4.326, -7.52, 15.514], [-0.51, -6.622, 15.523], [2.654, -2.855, 15.513], [0.084, -3.848, 15.579], [1.662, -8.514, 15.524], [4.892, -4.778, 15.546], [3.903, -10.437, 15.564], [0.621, -1.104, 15.537], [2.276, -5.762, 15.496], [1.336, -9.937, 17.683], [4.56, -6.207, 17.7], [-0.296, -5.286, 17.699], [4.096, -8.981, 17.698], [-0.757, -8.059, 17.698], [2.485, -4.313, 17.683], [0.402, -2.411, 17.712], [2.012, -7.091, 17.685], [3.643, -11.772, 17.701], [2.483, -10.851, 19.848], [5.726, -7.11, 19.86], [0.869, -6.174, 19.85], [5.173, -10.008, 19.848], [0.315, -9.082, 19.856], [3.539, -5.333, 19.857], [3.032, -7.95, 19.856], [4.667, -12.637, 19.85], [1.436, -3.275, 19.855], [4.313, -7.534, 21.999], [-0.533, -6.623, 22.006], [2.718, -2.894, 22.039], [0.063, -3.832, 21.988], [1.677, -8.514, 22.02], [4.916, -4.779, 21.992], [3.893, -10.444, 21.994], [0.649, -1.054, 22.02], [2.252, -5.728, 22.036]]}}], "notes_on_the_results": {"notes": ["in cell 1 the two interfaces together hold much more O than the semiconductor's formula gives, as the search could add and remove atoms; a real contact with less O to draw on could have another barrier", "at electron barriers under 0.37 eV the Fermi level is inside r²SCAN's own conduction band, whose electrons may hold the barrier up", "a negative interface energy may mean that the two crystals gain by reacting, or may come from where a free chemical potential was put in its range. The barrier is that of the arrangements found, and another search could give a different one", "the search could add or remove atoms at the chemical potentials given, as if from a reservoir, and the interface energy includes what that gained; had the two crystals been their only source, with pure elements left over, the same cells would give 1.41 J/m², or less if those elements reacted in turn"]}, "run_times": ["structure search with the learned potential PET-MAD, 2 runs (183 to 191 atoms): 648 to 1,118 s each on 16 vCPUs (AMD EPYC, Intel Xeon).", "r²SCAN relaxation in our DFT code (191 atoms): 623 s on 16 vCPUs (Intel Xeon).", "r²SCAN single point in our DFT code (191 atoms): 1,397 s on 16 vCPUs (AMD EPYC)."]}